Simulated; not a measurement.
{"formula": "TbN", "space_group": "Fm-3m", "property": "phonon spectrum", "method": {"name": "harmonic phonons by finite displacements in r²SCAN", "program": "Our DFT code for the forces and phonopy 4.13 for the interpolation, with our own scripts for the force constants and sums", "known_error": "In our tests of r²SCAN on insulators without moments, the highest optical frequency at Γ, without any longitudinal shift, was typically 1.3% from the measured one (91 crystals) and the entropy at 298 K 1.2% (62), with nine in ten within about 6 and 4%, but one soft polar mode was 30% too low."}, "notes": ["In our runs in r²SCAN the transverse optical mode of such rare-earth nitrides was soft, and imaginary in LaN, NdN and SmN, whose measured structures are cubic. Other calculations also find cubic LaN unstable at 0 K, but stable at 500 K (Chen et al., arXiv:2104.12879). So the real mode may be much stiffer at room temperature, and any value that rests on it is doubtful.", "The force constants are from frozen waves at 16 distinct wavevectors, on a superlattice that is at least 20 Å across.", "The LO–TO splitting is from Born charges and ε∞ found by perturbation theory in our DFT code with r²SCAN.", "The optical frequencies at Γ are without the shift of the longitudinal modes.", "The sums over the modes are given whether or not the crystal survives to each temperature, and leave out anharmonicity and thermal expansion.", "The sums also lack the part of the 4f electrons that are held in the core.", "An instability between the calculated wavevectors could be missed, as could a weak one to a uniform strain.", "The Debye temperature is that of a Debye spectrum with the same mean frequency, and can lie far from the usual one, which rests on the sound waves.", "The dispersion's lines are in the reciprocal axes of the conventional cell, and run from Γ up to the wave that doubles the primitive cell. A point with * is interpolated, which is least sure for the lowest branches, and can make a real mode imaginary. At ζ = 0 the longitudinal modes have their shift for that direction.", "Our tests of these vibrations against measurement had no crystal with a partly filled 4f shell in the core.", "The remaining notes are on the crystal's structure and ground state.", "Tb is calculated as trivalent, with its 4f electrons held in the core, so their moment and levels are left out. Its PAW file is pslibrary's, regenerated with an added f projector that was set by agreement with VASP."], "caution": "The crystal's structure or ground state is in some doubt; see the notes after the results.", "values": {"has_imaginary_modes": false, "highest_frequency_cm-1": 567, "optical_frequencies_at_gamma_cm-1": [124, 124, 124], "highest_longitudinal_frequency_at_gamma_cm-1": 504, "frequencies_at_zone_boundary_cm-1": {"L": [100, 100, 231, 386, 386, 567], "X": [117, 117, 172, 267, 267, 431]}, "dispersion_cm-1": {"(ζ, 0, 0)": {"ζ = 0": [0, 0, 0, 124, 124, 504], "ζ = 1/4*": [53, 53, 93, 199, 199, 532], "ζ = 1/2*": [90, 90, 148, 253, 253, 523], "ζ = 3/4*": [112, 112, 168, 270, 270, 473], "ζ = 1": [117, 117, 172, 267, 267, 431]}, "(ζ, ζ, 0)": {"ζ = 0": [0, 0, 0, 124, 124, 504], "ζ = 1/4*": [64, 74, 128, 253, 293, 543], "ζ = 1/2*": [99, 128, 191, 350, 383, 537], "ζ = 3/4*": [117, 163, 169, 341, 410, 446], "ζ = 1": [117, 117, 172, 267, 267, 431]}, "(ζ, ζ, ζ)": {"ζ = 0": [0, 0, 0, 124, 124, 504], "ζ = 1/8*": [45, 45, 86, 211, 211, 528], "ζ = 1/4*": [76, 76, 158, 312, 312, 559], "ζ = 3/8*": [94, 94, 212, 366, 366, 563], "ζ = 1/2": [100, 100, 231, 386, 386, 567]}}, "density_of_states": {"bin_width_cm-1": 40, "percent_of_modes": [0, 3, 19, 13, 12, 4, 2, 5, 8, 16, 2, 3, 4, 8, 0]}, "mean_frequency_cm-1": 267, "mean_frequency_by_element_cm-1": {"Tb": 137, "N": 397}, "debye_temperature_of_the_mean_frequency_K": 512, "widest_gap_cm-1": 0, "zero_point_energy_meV_per_atom": 49.6, "vibrational_free_energy_meV_per_atom": {"50 K": 49, "100 K": 47, "200 K": 34, "298 K": 12, "600 K": -94, "1000 K": -292}, "vibrational_entropy_J_per_K_mol_atoms": {"50 K": 1.9, "100 K": 7.2, "200 K": 17.3, "298 K": 25.2, "600 K": 41.1, "1000 K": 53.5}, "isochoric_heat_capacity_J_per_K_mol_atoms": {"50 K": 4.6, "100 K": 10.9, "200 K": 18.1, "298 K": 21.2, "600 K": 23.9, "1000 K": 24.5}, "isochoric_specific_heat_at_298_K_J_per_g_K": 0.245, "mean_on_site_force_constant_N_per_m": {"Tb": 201, "N": 137}, "rms_displacement_along_one_axis_at_298_K_Å": {"Tb": 0.06, "N": 0.071}, "rms_displacement_along_one_axis_at_0_K_Å": {"Tb": 0.03, "N": 0.057}}, "structure": {"cell": {"a": 4.926}, "sites": [["Tb", "4a", 0, 0, 0], ["N", "4b", 0.5, 0.5, 0.5]], "relaxed_in": "r²SCAN", "starting_structure": "a measured one from the Crystallography Open Database"}, "ground_state": {"method": "r²SCAN", "program": "our DFT code", "energy_above_hull_meV_per_atom": 0, "magnetic_order_without_4f_moments": "none"}, "notes_on_the_results": {"notes": ["The zone's boundary is listed only where a wave doubles the cell. The softest mode there has 100% of its kinetic energy on Tb, and moves the atoms mostly across the wavevector. Tb moves furthest.", "The spectrum has no gap wider than 6 cm⁻¹.", "The remaining notes are on the crystal's structure and ground state.", "In r²SCAN, a gap as narrow as this crystal's is often half the real one, or less."]}, "run_times": {"this_property": ["Our DFT code, r²SCAN single point, 12 runs: from 10 s (2 atoms, 12×12×12 k-mesh) to 32 s (6 atoms, 576 k-points) on 4 vCPUs, summing to 3.8 min.", "Our DFT code, r²SCAN single point, 16 runs (12 atoms, 288 k-points): 17 to 31 s each on 16 vCPUs, summing to 5.7 min.", "Our DFT code, r²SCAN DFPT permittivity and Born charges with their ground state (2 atoms, 11×11×11 k-mesh, 16×16×16 k-mesh for the field's response in a reduced basis, 22×22×22 k-mesh for the sum of the electric susceptibility): 50 s on 4 vCPUs (AMD EPYC).", "phonopy, phonon spectrum and thermal properties from given force constants (2 atoms): 2 s on 4 vCPUs (AMD EPYC).", "phonopy, phonon density of states from given force constants (2 atoms): 5 s on 4 vCPUs (AMD EPYC).", "phonopy, phonon dispersion from given force constants (2 atoms): 2 s on 4 vCPUs (AMD EPYC).", "Together these used 1.8 vCPU-hours."]}}